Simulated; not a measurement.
{"formula": "Hf3Pd4As4", "space_group": "Pm", "property": "band gap", "method": {"name": "HSE06, without phonons or spin–orbit coupling, but for the values that name the coupling", "program": "dft", "known_error": "In our tests HSE06 closed several narrow gaps, of up to 0.3 eV, and an optical one of 0.75 eV. A zero can also be false where the real crystal has a lower symmetry."}, "structure": {"cell": {"a": 6.593, "b": 3.894, "c": 7.689, "beta": 90.56}, "sites": [["Hf", "1a", 0, 0, 0], ["Hf", "1a", 0.4949, 0, 0.1302], ["Hf", "1b", 0.5782, 0.5, 0.5094], ["Pd", "1a", 0.4103, 0, 0.7562], ["Pd", "1a", 0.8945, 0, 0.3808], ["Pd", "1b", 0.1898, 0.5, 0.2571], ["Pd", "1b", 0.6767, 0.5, 0.8796], ["As", "1a", 0.2965, 0, 0.445], ["As", "1a", 0.818, 0, 0.6942], ["As", "1b", 0.27, 0.5, 0.9343], ["As", "1b", 0.7831, 0.5, 0.1934]], "relaxed_in": "r²SCAN", "starting_structure": "a calculated one from the Open Quantum Materials Database"}, "values": {"band_gap_eV": 0.0, "band_gap_with_spin_orbit_eV": 0.0}, "ground_state": {"method": "r²SCAN", "program": "dft", "energy_above_hull_meV_per_atom": 0, "band_gap_eV": 0.0, "band_gap_with_spin_orbit_eV": 0.0, "magnetic_order": "none"}, "notes_on_the_results": {"notes": ["The valence and conduction bands overlap, by at least 0.40 eV.", "When HSE06 is made self-consistent with spin–orbit coupling, any gap is still under 0.05 eV."]}, "run_times": {"this_property": ["HSE06 single point with band energies (11 atoms, 72 k-points, bands at 12 k-points): 5.6 min on 16 vCPUs (AMD EPYC).", "HSE06+SOC single point with band energies (11 atoms, 72 k-points, bands at 2 k-points): 16 min on 32 vCPUs (AMD EPYC).", "Together these used 9.9 vCPU-hours."]}}